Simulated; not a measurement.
{"formula": "MnWO4", "space_group": "P2/c", "property": "an insulator's band gap by Slater's half-occupation idea, a semilocal stand-in for GW", "method": {"name": "the DFT-1/2 method, starting from the crystal as relaxed in r²SCAN+U (U = 1.7 eV on Mn and 3 eV on W)", "program": "VASP 6.6.1; Quantum ESPRESSO 7.5 for the free atoms' tabulated potentials", "run_in": "PBEsol-1/2", "in_general": "Ferreira, Marques and Teles's method (2008) adds to PBEsol the change in an atom's potential on losing half an electron, cut off to give the widest gap. It is self-consistent, without spin–orbit coupling. Quantum ESPRESSO's atomic code gives that change in the potential, and VASP the levels. Our own scripts trim the change, add it to the PAW data, choose the shells and radii, and find the band edges.", "caveats": ["Its base functional and its rule for d shells were kept here partly because the alternatives overshot measured gaps further, and this crystal may have been among those compared."]}, "caution": "Some of these results are doubtful; see the notes after them.", "values": {"band_gap_in_PBEsol-1/2_in_eV": 2.59, "excess_of_the_least_direct_gap_over_the_band_gap_in_PBEsol-1/2_in_eV": 0.09}, "structure": {"cell": {"a": 4.824, "b": 5.771, "c": 5, "beta": 91.1}, "sites": [["Mn", "2e", 0, 0.1816, 0.25], ["W", "2f", 0.5, 0.6799, 0.25], ["O", "4g", 0.2483, 0.1263, 0.6048], ["O", "4g", 0.2898, 0.3969, 0.0578]], "relaxed_in": "r²SCAN+U (U = 1.7 eV on Mn and 3 eV on W)", "starting_structure": "a measured one from the Crystallography Open Database"}, "notes_on_the_results": {"notes": ["Band gap in PBEsol-1/2, by VASP, on the structure and in the magnetic order that r²SCAN+U gave: 2.59 eV, indirect. The least direct gap is 2.68 eV. That is in the zone of the magnetic cell, which is twice as large as the crystal's primitive cell and folds its bands.", "In plain PBEsol, the valence top's projection on the atoms' orbitals is 67% Mn d and 23% O p. O 2p held at least a quarter of the top at a later stage, once another shell had been corrected. Half an electron was taken from each of Mn 3d and O 2p.", "The radii were scanned on a coarser k-mesh, where plain PBEsol gives a gap of 1.57 eV. Each shell was scanned with the other kept shells corrected. With Mn 3d's potential cut off at 1.06, 1.24 and 1.45 Å, the gap is 2.59, 2.62 and 2.54 eV, against 1.48 without it, so 1.20 Å was taken, at the peak of a curve through those. With O 2p's potential cut off at 1.07, 1.25 and 1.46 Å, the gap is 2.56, 2.62 and 2.53 eV, against 1.69 without it, so 1.23 Å was taken, at the peak of a curve through those.", "With the correction, the projection is 69% Mn d and 25% O p at the valence top, and 52% W d and 39% Mn d at the conduction bottom. Both edges have much Mn d in them. The correction lowers all of a shell's orbitals alike, so the method is unreliable for such a gap.", "The method is poor for magnets. In our tests the gaps of Fe₂O₃, MnO and NiO lay 0.6, 1.6 and 3.3 eV under the measured ones, Cr₂O₃'s wasn't widened, and CoO's and EuO's stayed closed. Both spins have the same correction here, but Doumont, Tran and Blaha (2019) did little better on the first five with one that depends on the spin.", "Band gap in r²SCAN+U itself, by our DFT code in the ground state: 2.58 eV, indirect.", "Moments within atomic spheres in PBEsol-1/2: Mn 4.23 μB (r²SCAN+U has 4.18)."], "on_the_method": {"caveats": ["With the correction, the projection is 69% Mn d and 25% O p at the valence top, and 52% W d and 39% Mn d at the conduction bottom. Both edges have much Mn d in them. The correction lowers all of a shell's orbitals alike, so the method is unreliable for such a gap.", "The method is poor for magnets. In our tests the gaps of Fe₂O₃, MnO and NiO lay 0.6, 1.6 and 3.3 eV under the measured ones, Cr₂O₃'s wasn't widened, and CoO's and EuO's stayed closed. Both spins have the same correction here, but Doumont, Tran and Blaha (2019) did little better on the first five with one that depends on the spin."]}}, "run_times": {"this_calculation": ["VASP, PBEsol-1/2 ground state and band-edge search, with the coarser runs that choose the correction (24 atoms, 36 k-points, spin-polarised): 90 min on 16 vCPUs (Intel Xeon)."]}}